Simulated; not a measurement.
{"title": "A matched pair for the selective deposition of Ru: Ru(chd)(CO)₃, with aniline as the inhibitor, on TiN(100) and on SiO₂", "precursor": "Ru(chd)(CO)₃ [tricarbonyl(1,3-cyclohexadiene)ruthenium]", "inhibitor": "aniline", "co-reactant": "H₂ [hydrogen]", "series": ["Selective deposition: each precursor, after aniline, on two surfaces. The first is bare TiN(100), and the second is amorphous SiO₂ with 4.1 OH per nm²", "Selective deposition: Ru(chd)(CO)₃ [tricarbonyl(1,3-cyclohexadiene)ruthenium], after each inhibitor, on two surfaces. The first is bare TiN(100), and the second is amorphous SiO₂ with 4.1 OH per nm²"], "method": "Plane-wave PAW DFT, on periodic slabs. Learned potentials quenched any glass and proposed the poses and paths, and r²SCAN+rVV10 refined the lowest, so it gives the structures, bond lengths and charges. The other functionals' energies are single points on those structures, with hybrids only where the slab has a gap. A lower pose or path may exist, and only a few sorts of first reaction were searched. On a layer those were up to three sorts at what is left of the surface, and one attack on the inhibitor.", "known_errors": "Such calculations failed our test of whether they predict a measured selectivity. A kinetic rule, which we fixed beforehand, turned their energies into a call of growth on one surface, on the other, or with no selectivity. It was right for 22 of 50 published cases (44%), where always saying “no selectivity” is right for 25. Of the 25 selective cases it got 6 and had 3 backwards, and it called 9 of the other 25 selective. Where all the functionals agreed it was right for 19 of 38. On 24 further cases it got 11, as does that same guess. This tests the slabs, the energies and that rule together, and says nothing of any one energy's accuracy. The simpler comparisons of rates that are given here weren't tested themselves, and neither they nor the methods' agreement should be read as a forecast of whether or where a film grows. Each surface is one small, ideal patch, which is taken to stay as it is. A rate is that of the most reactive site that was found, however scarce, so a face with few such sites can seem as reactive as one with many. Steps, grain boundaries, dirt, later reactions, the precursor's decomposition in the gas and the growth of nuclei are left out, so a ratio of first steps' rates isn't a film's selectivity. This method's transition states missed our check against measurements: r²SCAN+rVV10 put 18 of 19, mostly of small molecules on silicon and metals, lower against the gas than experiments do, and was off by 0.38 eV on average (76% of their mean size, or 3.7 decades in a rate at 250 °C), and rev-vdW-DF2 by 0.30 eV (59%). A second check judged r²SCAN+rVV10's mean errors by pass marks that we fixed beforehand. Its measurements are mostly of small molecules, and its desorptions mostly of weakly bound ones, near 200 K. The 55 free-energy barriers to desorption from metals were 22% off, mostly too high, which passes, but is no better than guessing one value for all (rev-vdW-DF2 was 30% off, mostly too low, and misses). Without Au and Ag r²SCAN+rVV10's error is 32%, which would miss. The 31 on bare oxides and graphite were 18% off, which passes (rev-vdW-DF2 was 29% off, and misses). The 20 prefactors of desorption were 1.5 decades off, mostly too high, which only just passes, but is no better than guessing one value for all. The 16 free-energy barriers to a first reaction on metals were 26% off, mostly too low, which misses (rev-vdW-DF2 was 26% off, mostly too low, and misses). The 14 free-energy barriers to a layer's decomposition on metals were 51% off, mostly too high, which misses, and is no better than guessing one value for all (rev-vdW-DF2 was 50% off, and misses). The worst was four times too high, in a perfect layer that left its fragments no free site, and 3 more layers gave no value. The 10 chances that a precursor reacts at a collision were 4.2 decades off, too high in 8, which misses, and is no better than guessing one value for all (rev-vdW-DF2 was 4.0 decades off, too high in 8, and misses). About half of those references are our estimates from the dose that saturates a face, whereas the calculation is for its best site. The 12 chances that H₂ or CH₄ reacts at a collision with a metal were 1.6 decades off, too high in 12, which passes (rev-vdW-DF2 was 1.0 decades off, too high in 10, and passes). The 43 full layers' densities were 27% off, which misses. On metals the outcome was right for 42 of 43 molecules that react on heating, and 18 of 27 that leave whole, which misses. Another 5 of its slowest cases hadn't ended. No rate was checked for a precursor of Mo, Ru or Hf, on a native oxide, or for any precursor on a layer. The SiO₂ slab isn't in its lowest form. The values here count from the slab as it was prepared, unless they say otherwise.", "definitions": "Energies are electronic ones, in eV, with no zero-point term. A binding energy, a top and a reaction energy count from the surface and the molecule apart, and are negative where they lie lower. A reaction's top is its highest saddle, or what stands in for one, and its products may lie higher still. Its barrier is that top above the whole molecule's bound state, as it's given. No barrier was searched between that state and the gas or a path's start, so the desorption barrier is taken as the binding's size. A reaction's values are those of the site where its path was followed, and its product may lie lower at another. A table of the fastest reaction's rates takes each method's own fastest at each temperature. But on a layer each reaction's way in from the gas was followed too, and gives the top where it's the harder step. A layer's loss counts from the intact layer, with any co-reactant apart. It's that of one of the better-held molecules, so a weaker one may go sooner, and the last ones later. A method that has no value for it is given r²SCAN+rVV10's in the fates. Those and the uptakes are a freshly dosed layer's, before any co-reactant. A star marks what is bound to the surface, and ·H a molecule or ligand that has taken up a hydrogen.", "rates": {"about": "Rates are by transition-state theory, from each named method's energies on r²SCAN+rVV10's structures, with a value for each temperature. The spread is the range of the methods' logarithms. rev-vdW-DF2 and optB88-vdW are close kin, so their agreement shows little. Gases are ideal, with their translation, rigid rotation, symmetry number and spin. Calculated vibrations are r²SCAN+rVV10's harmonic ones, of the whole molecule and of the surface's light atoms that it engages. A small imaginary one counts as real, and any under 50 cm⁻¹ is raised to that. Estimated vibrations come from a rule of ours, which turns a gas's rigid motions into soft vibrations and is fitted to calculated ones, so their prefactors are only typical ones. On 919 calculated states, most of them outside that fit, it misses the free energy's thermal part by 12% on average (about 13-fold in a rate at 280 °C), and by far more with bulky ligands, so it's shifted to match a like calculated state where there is one. For a bulky precursor that is bonded or reacting on an insulator's layer, that shift instead comes from fits of ours to how tightly its structure is held, made on about 4,000 calculated states. With each face left out in turn, they miss those states' thermal part by 5% on average (about threefold in a rate at 250 °C). They're less sure in the most crowded states, and at a top that is no saddle. On a conductor's layer the same fits are used, and are less sure, since they were made on insulators. They're corrected there by half of their mean miss on the clean face, for that precursor or else for others. Every site is taken to cover 0.2 nm², to match the calculated one, to ignore its neighbours and to trap each molecule that strikes it while it's empty. Desorption follows from that by detailed balance. “At once” marks a constant over kT/h, about 10¹³ s⁻¹, where this theory fails and no spread is given. A reaction's rate is how fast an unreacted site is converted for good, if that were its only reaction. A product can fall back until its by-product leaves, or until a further step uses it up, which is assumed to take a second. Only the time that a site spends unreacted is counted, so a rate can exceed that step's. A layer's group that leaves as a molecule counts as lost only once it's in the gas. An H atom that splits off an arriving molecule on a metal is assumed not to return. The rate includes the wait for a molecule, so it can't exceed the collisions, and methods that all reach that limit may still differ on the barrier. Tunnelling, other conformers and a weakly bound molecule's free gliding are left out, so the spread isn't the whole error. These are single steps on an ideal face, and not rates of growth.", "celsius": [150, 250, 350], "pressures_Pa": {"precursor": 10, "inhibitor": 100, "co-reactant": 100}}, "surfaces": {"TiN(100)": {"is": "bare TiN(100)", "work_function_eV": {"r²SCAN+rVV10": 2.79}}, "SiO₂": {"is": "amorphous SiO₂ with 4.1 OH per nm²", "note": "This is one patch of 1.5 nm² of one glass, whose sites differ from each other and from other patches'. It has strained small rings, and hollows about 5 Å deep.", "slab's_band_edges_from_the_vacuum_eV": {"r²SCAN+rVV10": {"highest_filled": -8.15, "lowest_empty": -1.93}, "HSE06-D3(BJ)": {"highest_filled": -9.09, "lowest_empty": -1.75}}}}, "precursor_on_the_clean_surfaces": {"SiO₂": {"cell": "1.45 nm², 101 atoms before the gas, 1×1 k-points and 540 eV", "whole_molecule": {"held_by": "2 hydrogen bonds between its O and the face's H", "shortest_distances_Å": {"its O to the face's H": 1.79}, "bader_charge_of_the_bound_molecule_e": 0.03, "binding_energy_eV": {"r²SCAN+rVV10": -0.96, "rev-vdW-DF2": -0.81, "optB88-vdW": -1.17, "HSE06-D3(BJ)": -1.04, "ωB97M-V": -0.96, "spread": "0.36 eV (37%)"}, "vibrations": "calculated", "desorption": {"log10_prefactor_per_second_at_250_C": 19.0, "log10_rate_constant_per_second": {"r²SCAN+rVV10": [8.9, 10.8, 12.1], "rev-vdW-DF2": [10.7, 12.3, "at once"], "optB88-vdW": [6.4, 8.8, 10.4], "HSE06-D3(BJ)": [7.9, 10.1, 11.5], "ωB97M-V": [8.9, 10.8, 12.1], "spread": [4.3, null]}}}, "fastest_reaction_by_r²SCAN+rVV10_at_250_C": {"equation": "Ru(chd)(CO)₃ → Ru(chd)(CO)₂* + CO", "doubts": ["Some of these results are doubtful; see the notes after them."], "sort": "loss of its CO to the gas", "lengths_at_its_top_Å": {"Ru–C, parting": 3.04, "Ru–O, forming": 2.7}, "reaction_energy_with_the_by_product_in_the_gas_eV": {"r²SCAN+rVV10": 0.91, "rev-vdW-DF2": 0.96, "optB88-vdW": 0.65, "HSE06-D3(BJ)": 0.76, "ωB97M-V": 0.55, "spread": "0.41 eV (45%)"}, "the_same_with_the_product_settled_to_a_lower_form_which_the_rates_do_not_use_eV": {"r²SCAN+rVV10": 0.72, "rev-vdW-DF2": 0.78, "optB88-vdW": 0.41, "HSE06-D3(BJ)": 0.58, "ωB97M-V": 0.39, "spread": "0.39 eV (54%)"}, "desorption_barrier_of_the_by_product_eV": {"r²SCAN+rVV10": 0.13, "rev-vdW-DF2": 0.11, "optB88-vdW": 0.16, "HSE06-D3(BJ)": 0.14, "ωB97M-V": 0.12, "spread": "0.05 eV (38%)"}, "vibrations": "calculated and estimated", "log10_prefactor_per_second_at_250_C": 14.9, "notes_on_the_results": {"doubts": ["Another proposed path, which might be lower, came to nothing in DFT."]}}, "other_reactions": [{"equation": "O–H* + Ru(chd)(CO)₃ → O–Ru(CO)₃(chd·H)*", "doubts": ["Its top is the highest structure on the lowest way through all that DFT's search calculated, and may be no true saddle."], "r²SCAN+rVV10": {"reaction_energy_eV": -0.69}, "notes_on_the_results": {"doubts": ["At 250 °C its product mostly falls back."]}}]}}, "inhibitor_on_the_clean_surfaces": {"TiN(100)": {"cell": "1.16 nm², 104 atoms before the gas, 3×3 k-points and 510 eV", "whole_molecule": {"held_by": "1 bond between its N and the face's Ti", "shortest_distances_Å": {"its N to the face's Ti": 2.37}, "bader_charge_of_the_bound_molecule_e": -0.05, "binding_energy_eV": {"r²SCAN+rVV10": -1.35, "rev-vdW-DF2": -1.16, "optB88-vdW": -1.31, "spread": "0.19 eV (14%)"}, "vibrations": "calculated", "desorption": {"log10_prefactor_per_second_at_250_C": 17.6, "log10_rate_constant_per_second": {"r²SCAN+rVV10": [2.8, 5.7, 7.6], "rev-vdW-DF2": [5.0, 7.5, 9.1], "optB88-vdW": [3.2, 6.0, 7.9], "spread": [2.2, 1.8, 1.5]}}}, "fastest_reaction_by_r²SCAN+rVV10_at_250_C": {"equation": "aniline → NHPh* + H*, by N–H scission, with the H going to the face's N", "doubts": ["Some of these results are doubtful; see the notes after them."], "sort": "scission of its N–H bond at the face's N", "lengths_at_its_top_Å": {"N–H, parting": 1.37, "H–N, forming": 1.25}, "bader_charge_of_the_gas's_atoms_at_its_end_e": -0.31, "reaction_energy_eV": {"r²SCAN+rVV10": -0.71, "rev-vdW-DF2": -0.42, "optB88-vdW": -0.57, "spread": "0.29 eV (41%)"}, "vibrations": "calculated and estimated", "log10_prefactor_per_second_at_250_C": 12.7, "notes_on_the_results": {"doubts": ["By r²SCAN+rVV10 at 250 °C its H could return within a second, so its rate holds only if that H is carried off."]}}, "other_reactions": [{"equation": "aniline → C₆H₆N* + H*, by C–H scission, on the face's metal atoms", "doubts": ["Some of these results are doubtful; see the notes after them."], "r²SCAN+rVV10": {"reaction_energy_eV": -0.55}, "notes_on_the_results": {"doubts": ["Its reaction energy is that of a lower form of the product, to which no way was calculated."]}}, {"equation": "aniline → C₆H₆N* + H*, by C–H scission, with the H going to the face's N", "r²SCAN+rVV10": {"reaction_energy_eV": -0.03}, "notes_on_the_results": {"doubts": ["At 250 °C its product mostly falls back."]}}]}, "SiO₂": {"cell": "1.45 nm², 101 atoms before the gas, 1×1 k-points and 540 eV", "whole_molecule": {"held_by": "1 hydrogen bond between its N and the face's H", "shortest_distances_Å": {"its N to the face's H": 1.73}, "bader_charge_of_the_bound_molecule_e": 0.11, "binding_energy_eV": {"r²SCAN+rVV10": -1.13, "rev-vdW-DF2": -1.03, "optB88-vdW": -1.3, "HSE06-D3(BJ)": -1.16, "ωB97M-V": -1.17, "spread": "0.27 eV (24%)"}, "vibrations": "calculated", "desorption": {"log10_prefactor_per_second_at_250_C": 17.4, "log10_rate_constant_per_second": {"r²SCAN+rVV10": [7.5, 9.0], "rev-vdW-DF2": [6.3, 8.5, 9.9], "optB88-vdW": [5.8, 7.7], "HSE06-D3(BJ)": [7.2, 8.8], "ωB97M-V": [7.1, 8.7]}}}, "fastest_reaction_by_r²SCAN+rVV10_at_250_C": {"equation": "OH* + aniline → NHPh* + H₂O", "doubts": ["Some of these results are doubtful; see the notes after them."], "sort": "condensation of its N–H with the face's O–H group", "lengths_at_its_top_Å": {"N–H, parting": 1.34, "O–H, parting": 1.34, "Si–N, forming": 1.85, "H–O, forming": 1.18}, "desorption_barrier_of_the_by_product_eV": {"r²SCAN+rVV10": 0.5, "rev-vdW-DF2": 0.38, "optB88-vdW": 0.46, "HSE06-D3(BJ)": 0.39, "ωB97M-V": 0.47, "spread": "0.12 eV (24%)"}, "vibrations": "calculated", "log10_prefactor_per_second_at_250_C": 11.8, "notes_on_the_results": {"doubts": ["An approximate top stands in for its transition state, so its rate is rough.", "Its top is a saddle that a separate search of ours found, and wasn't converged again here."]}}, "other_reactions": [{"equation": "aniline → NHPh* + H*, by N–H scission, opening one of the face's Si–O bonds", "r²SCAN+rVV10": {"reaction_energy_eV": -0.46}, "notes_on_the_results": {"doubts": ["At 250 °C its product mostly falls back."]}}]}}, "inhibitor_layers": {"TiN(100)": {"form": "a layer of C₆H₆N from aniline, held by N–Ti bonds (aniline → C₆H₆N* + ½ H₂)", "doubts": ["Some of these results are doubtful; see the notes after them."], "molecules_in_the_cell": 8, "height_Å": 6.5, "bonds_to_the_face": {"N–Ti": {"for_each_molecule": 1.0, "mean_Å": 1.97}}, "share_of_the_face_hidden_from_above": 0.92, "widest_opening_from_above_Å": 0.9, "widest_opening_with_one_missing_Å": 2.0, "energy_of_adding_the_first_eV": {"r²SCAN+rVV10": -1.27, "rev-vdW-DF2": -0.99, "optB88-vdW": -1.19, "spread": "0.28 eV (22%)"}, "loss_by_H₂": {"equation": "C₆H₆N* + H₂ → aniline + H*", "note": "In r²SCAN+rVV10 its top is crossed far faster than this, and the rate is set by the escape of what leaves.", "reaction_energy_with_the_by_product_adsorbed_eV": {"r²SCAN+rVV10": -0.02, "rev-vdW-DF2": 0.06, "optB88-vdW": 0.09, "spread": "0.11 eV"}, "reaction_energy_with_the_by_product_in_the_gas_eV": {"r²SCAN+rVV10": 1.66, "rev-vdW-DF2": 1.6, "optB88-vdW": 1.86, "spread": "0.26 eV (16%)"}, "vibrations": "calculated", "log10_rate_per_molecule_per_second": {"r²SCAN+rVV10": [-11.3, -7.4, -4.8], "rev-vdW-DF2": [-10.7, -6.9], "optB88-vdW": [-13.8, -9.4, -6.5]}}, "notes_on_the_results": {"doubts": ["The program warned of the cell with 4 molecules (density in vacuum).", "The program warned of the cell with 5 molecules (density in vacuum).", "The program warned of the cell with 6 molecules (density in vacuum).", "The program warned of the cell with 7 molecules (density in vacuum).", "The program warned of the cell with 8 molecules (density in vacuum).", "The program warned of the cell with 9 molecules (density in vacuum).", "The program warned of the layer with a hole (density in vacuum)."]}}, "SiO₂": {"form": "a layer of C₆H₆N from aniline, held by N–Si bonds, in place of some of the face's OH (aniline + OH* → C₆H₆N* + H₂O)", "molecules_in_the_cell": 5, "molecules_per_nm2": 3.4, "bonds_to_the_face": {"N–Si": {"mean_Å": 1.7}}, "hydrogen_bonds": {"the face's O–H to its N": {"for_each_molecule": 0.2, "mean_Å": 1.78}, "its N–H to the face's O": {"for_each_molecule": 0.2, "mean_Å": 2.17}}, "share_of_the_face_hidden_from_above": 0.81, "widest_opening_from_above_Å": 3.2, "widest_opening_with_one_missing_Å": 4.3, "energy_of_adding_the_first_eV": {"r²SCAN+rVV10": 0.11, "rev-vdW-DF2": 0.12, "optB88-vdW": -0.07, "HSE06-D3(BJ)": -0.05, "ωB97M-V": 0.0, "spread": "0.19 eV (173%)"}, "notes_on_the_results": {"doubts": ["By r²SCAN+rVV10 this form wouldn't be taken up in 100 s at 100 Pa and then stay for a second, between 100 and 300 °C, so the layer may not form.", "At 200 °C, with the inhibitor at 100 Pa and what it gives off at 0.1 Pa, this layer's free energy is about 0.4 eV a cell above that of a layer of 1 molecule, by r²SCAN+rVV10 and a lone molecule's thermal terms. So it would fill only with more of the inhibitor, or less of that gas."]}}}, "precursor_on_a_full_layer": {"TiN(100)": {"not_searched": ["The clean face's reaction Ru(chd)(CO)₃ → C₉H₇O₃Ru* + H*, by C–H scission, with the H going to the face's N wasn't searched here.", "The clean face's reaction Ru(chd)(CO)₃ → RuC₉H₈O₃*, with new covalent bonds wasn't searched here."], "whole_molecule": {"held_by": "no bond or hydrogen bond, going by distances", "shortest_distances_Å": {"its C to an inhibitor's H": 2.62}, "bader_charge_of_the_bound_molecule_e": -0.02, "binding_energy_eV": {"r²SCAN+rVV10": -0.51, "rev-vdW-DF2": -0.42, "optB88-vdW": -0.62, "spread": "0.20 eV (39%)"}, "vibrations": "estimated", "desorption": {"log10_rate_constant_per_second": {"r²SCAN+rVV10": ["at once", "at once", "at once"], "rev-vdW-DF2": ["at once", "at once", "at once"], "optB88-vdW": [12.0, "at once", "at once"]}}}}, "SiO₂": "It wasn't calculated, since this layer isn't shown to stay at any of these temperatures, by any of the methods."}, "precursor_on_a_layer_with_one_molecule_missing": {"SiO₂": "It wasn't calculated, since this layer isn't shown to stay at any of these temperatures, by any of the methods."}, "comparison": {"about": "These are calculated steps on ideal slabs, and no forecast of whether or where a film grows, even where the methods agree. A rule that we built on such steps called 22 of 50 published cases of selective deposition rightly (44%), where always saying “no selectivity” gets 25. What follows comes from the same states as the rates above. The precursor's uptake is how often an empty site gains it for at least a second. Where the bound molecule stays that long, every collision is assumed to count, less any that a calculated saddle before that state turns back. Otherwise it's the collisions times the chance of its likeliest reaction that leaves its central atom there. It has a range where a product can fall back or carry that atom off, or where the whole molecule, if it ignored its neighbours, would fill most sites but leaves within a second, as the further step that uses that state up takes a second or no time. Where r²SCAN+rVV10 has a by-product leave within that second, its calculated exit is the further step, and gives no range. By our own criterion the inhibitor stays where a lone molecule takes the layer's form within 100 s at 100 Pa, and then can't return to the gas within a second. A form that loses an H to a metal, or an acidic one to a bare metallic nitride's N or a metal's adsorbed O (whose hop to the metal is assumed), stays instead unless it's over 0.2 eV uphill in free energy, with that H adsorbed or gone as H₂ at 0.1 Pa, and always where we lack the H's energy. The layer is then taken to be complete, unless heat removes one of its molecules, or takes one over the top of a scission on a metal (other than a β hydrogen's), within a second, which may only thin it, and the precursor then has no rate. Nor has it where a form that wouldn't last crosses such a top, or loses one of two fragments other than H, sooner than it returns to the gas. Otherwise, where no form stays the surface is taken to be clean, though a few molecules may still break there, and where only another form does, whose layer wasn't calculated, the precursor has no rate. A layer is full by our own cut-off on what a further molecule gains, and a missing molecule's site is as it was before the inhibitor came. Further bonds, cross-links and reactions of a molecule's leftover ligands are left out, and only a few sorts of loss were searched. A form that has given off a by-product is assumed not to return, though on a hydroxylated oxide it might, by taking a neighbouring OH's proton.", "the_inhibitor's_fate": {"TiN(100)": {"note": "These leave out its decomposition, which has no calculated rate.", "r²SCAN+rVV10": ["stays unless it decomposes", "stays unless it decomposes", "stays unless it decomposes"], "rev-vdW-DF2": ["stays unless it decomposes", "stays unless it decomposes", "stays unless it decomposes"], "optB88-vdW": ["stays unless it decomposes", "stays unless it decomposes", "stays unless it decomposes"]}, "SiO₂": {"r²SCAN+rVV10": ["reacts too slowly to stay", "reacts too slowly to stay", "reacts too slowly to stay"], "rev-vdW-DF2": ["reacts too slowly to stay", "reacts too slowly to stay", "reacts too slowly to stay"], "optB88-vdW": ["reacts too slowly to stay", "reacts too slowly to stay", "reacts too slowly to stay"], "HSE06-D3(BJ)": ["reacts too slowly to stay", "reacts too slowly to stay", "reacts too slowly to stay"], "ωB97M-V": ["reacts too slowly to stay", "reacts too slowly to stay", "reacts too slowly to stay"]}}, "log10_of_the_precursor's_uptake_on_TiN(100)_over_that_on_SiO₂": {"without the inhibitor": {"r²SCAN+rVV10": ["3.9 to 11.7", "3.2 to 13.5", "2.7 to 11.9"], "rev-vdW-DF2": ["-1.4 to 12.9", "-1.1 to 12.1", "-1.0 to 9.7"], "optB88-vdW": ["-1.4 to 10.0", "-1.1 to 10.5", "-1.0 to 8.7"], "spread": [5.3, 4.3, 3.7]}}, "at_250_C": {"the inhibitor": "By r²SCAN+rVV10, on TiN(100) the inhibitor stays unless it decomposes, and on SiO₂ it reacts too slowly to stay. On TiN(100) the layer's form lasts only if the H that it loses is carried off. On TiN(100) no rate is given for the layer's loss by heat. On SiO₂ the inhibitor would react in about 10^4.9 s, so a longer dose or a slightly lower barrier would leave some of it. On SiO₂ the inhibitor's own barrier is rough, as its top is no saddle.", "without the inhibitor": "By r²SCAN+rVV10, on TiN(100) the precursor is taken up by reacting (Ru(chd)(CO)₃ → C₉H₇O₃Ru* + H*, by C–H scission, on the face's metal atoms), at about 10^2 s⁻¹, or at about 10^4 s⁻¹ if the product of another path (Ru(chd)(CO)₃ → Ru(chd)(CO)₂* + CO*), which can fall back, is used up at once. On TiN(100) part of that reaction's way has no calculated top, so the rate may be too high. On TiN(100) that holds only if the H that it loses doesn't return. On SiO₂ the precursor is taken up by reacting (Ru(chd)(CO)₃ → Ru(chd)(CO)₂* + CO), at about 10^-9 s⁻¹, or at very roughly 10^-1 s⁻¹ if the product of another path (O–H* + Ru(chd)(CO)₃ → O–Ru(CO)₃(chd·H)*), which can fall back, is used up at once. On SiO₂ that reaction may have an easier way than the one that is given, so the rate may be too low. Its calculated uptake is at least tenfold faster on TiN(100) by r²SCAN+rVV10, but left undecided between the two by rev-vdW-DF2 and optB88-vdW."}}, "run_times": {"about": "Measured hours of all the calculations that this pair draws on, most of which other records share. A card is a GPU.", "programs": ["dft", "dft", "PET-MAD-S 1.6.0", "dft-python", "simple-dftd3 1.7"], "r²SCAN+rVV10": {"core_hours": 2269.85, "card_hours": 0.89}, "rev-vdW-DF2": {"core_hours": 209.11}, "optB88-vdW": {"core_hours": 240.48}, "HSE06-D3(BJ)": {"core_hours": 3.48, "card_hours": 0.14}, "ωB97M-V": {"core_hours": 15.99, "card_hours": 0.27}, "searches, and other runs": {"core_hours": 823.78, "card_hours": 0.28}}}